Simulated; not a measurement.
{"formula": "Sr2Ca2As2O", "space_group": "I4/mmm", "property": "refractive index and optical absorption", "method": {"name": "r²SCAN+rVV10 by independent particles, moved to HSE06's gap, without excitons, local fields, phonons or spin–orbit coupling", "program": "dft", "known_error": "In our tests on 54 crystals with direct gaps over 1.2 eV, it missed the refractive index measured below the gap by 3% on average, while Abbe numbers were about a quarter too high, and absorption near the edge was often only half the measured."}, "notes": ["The onsets share the error of HSE06's gap. In our tests on 150 semiconductors to which it gave 1 to 4 eV, HSE06 missed the measured gap by 0.3 eV on average, and was up to about 1 eV too narrow in ionic ones.", "Coordinates of k are in the reciprocal axes of the conventional cell.", "The remaining notes are on the crystal's structure and ground state.", "The gap in r²SCAN+rVV10 is typically 20 to 30% too narrow, by our tests."], "caution": "Some of these results are doubtful; see the notes after them.", "values": {"refractive_index_at_long_wavelengths": 2.59, "electronic_permittivity": 6.73, "refractive_index_at_589_nm": 2.92, "refractive_index_at_589_nm_by_polarisation": {"across c": 2.96, "along c": 2.83}, "birefringence_at_long_wavelengths": 0.078, "birefringence_at_589_nm": 0.13, "abbe_number": null, "onset_of_direct_absorption_at_1_per_μm_eV": 1.79, "onset_above_band_gap_eV": 0.04, "onset_of_direct_absorption_at_10_per_μm_eV": 2.87, "direct_absorption_at_589_nm_per_μm": 4.3, "efficiency_of_an_ideal_solar_cell_0.5_μm_thick_by_direct_absorption_percent": 26.2}, "structure": {"cell": {"a": 4.6, "c": 16.058}, "sites": [["Sr", "4e", 0, 0, 0.1702], ["Ca", "4c", 0, 0.5, 0], ["As", "4e", 0, 0, 0.3682], ["O", "2a", 0, 0, 0]], "relaxed_in": "r²SCAN+rVV10", "starting_structure": "a calculated one, made by putting other elements into a structure from the Materials Project or the Crystallography Open Database and relaxing it with the learned potential PET-OMat"}, "ground_state": {"method": "r²SCAN+rVV10", "program": "dft", "energy_above_hull_meV_per_atom": 0, "magnetic_order": "none"}, "notes_on_the_results": {"notes": ["Every transition is moved up by 0.33 eV, which makes the least direct gap 1.77 eV, as in HSE06. The band gap in HSE06 is 1.75 eV, and without phonons nothing is absorbed between the two.", "The transition across r²SCAN+rVV10's least direct gap, at the zone-boundary point k = (0, 0, 1), is allowed: its Kane energy 2|p|²/m is 3.86 eV, as a mean over polarisations (5.8 across c and 0.00 along c). That is summed over the 2 transitions within about 0.03 eV of the lowest.", "Some polarisation reaches 1 per μm at 1.78 eV, and at 2.46 eV all of them do, a spread of 0.68 eV. By axis, it is first reached at 1.78 eV across c and 2.46 eV along c.", "Up to 9 eV, the mean ε₂, smoothed, has peaks of 11 at 3.8 eV and 8.6 at 5.6 eV.", "Light of 589 nm lies above the direct gap, so the index there is the real part of a complex one, which we haven't tested and which can change fast with the wavelength. The mean index rises by 0.1132 from 656 to 486 nm, for an Abbe number of 16.9, which doesn't count, since the crystal absorbs at or near those wavelengths.", "Sunlight (AM1.5G) offers 21.0 mA/cm² above the band gap of 1.75 eV, of which a film 500 nm thick on a mirror, with no reflection at its front, absorbs 19.6. With only the radiative loss of a perfect absorber with that gap, a film's efficiency would be 26.2%.", "Spin–orbit coupling, which is left out, narrows the band gap by 0.08 eV, and may move the onsets by as much."]}, "run_times": {"this_property": ["HSE06 single point with band energies (7 atoms, 147 k-points, bands at 1 k-point): 25 s on 16 vCPUs (Intel Xeon).", "r²SCAN+rVV10 single point with independent-particle optics, 2 runs (7 atoms, 100 k-points): 17 s (1 k-point for the optics, 31 empty bands) and 96 s (52 empty bands) on 4 vCPUs (AMD EPYC).", "Together these used 14 vCPU-minutes."]}}